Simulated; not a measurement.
{"formula": "Rb2TeI6", "space_group": "Fm-3m", "property": "relaxed structure and ground state", "method": {"name": "r²SCANh", "program": "dft", "in_general": "The crystal is relaxed with density functional theory in a plane-wave PAW code, using r²SCANh, a hybrid of r²SCAN with a tenth of exact exchange, with spin. DFT starts from a learned potential's guess (PET-MAD or PET-OMat) where that lies near the starting structure, and from the starting structure too where the guess goes far. A few collinear magnetic orders are tried wherever a moment survives, and the relaxation keeps the starting symmetry unless such an order lowers it. All this is at 0 K, for perfectly ordered crystals, without zero-point energy, spin–orbit coupling, a Hubbard U or long-range dispersion forces. Here r²SCAN relaxes each crystal first and searches its magnetic orders. r²SCANh then relaxes it again on a coarser k-mesh, and its energy is corrected to the usual mesh by the change that r²SCAN shows between the two. That leaves an error of about 2 meV per atom in an insulator, and up to 20 in a metal. Where both functionals give a crystal no moments and a gap of over 0.15 eV, and r²SCAN shows that the coarser mesh displaces its structure, that is corrected in the same way.", "caveats": ["Spin–orbit coupling, which is left out, may narrow this gap. In our tests on 207 iodides, pooled over methods from PBE and r²SCAN to hybrids and G₀W₀, it took 0.2 eV off the gap in the median, and up to 0.5."]}, "structure": {"cell": {"a": 11.751}, "sites": [["Rb", "8c", 0.25, 0.25, 0.25], ["Te", "4a", 0, 0, 0], ["I", "24e", 0.25, 0, 0]], "relaxed_in": "r²SCANh", "starting_structure": "a calculated one from the Materials Cloud three-dimensional crystals database, as copied in the data set Massive Atomic Diversity", "before_relaxation": {"space_group": "Fm-3m", "cell": {"a": 11.494}, "sites": [["Rb", "8c", 0.25, 0.25, 0.25], ["Te", "4a", 0, 0, 0], ["I", "24e", 0.2546, 0, 0]]}}, "values": {"volume_Å3_per_atom": 45.08, "density_g_per_cm3": 4.34, "formation_energy_eV_per_atom": -0.894, "band_gap_eV": 1.94, "least_direct_gap_eV": 2.26, "magnetic_order": "none"}, "notes_on_the_results": {"notes": ["Relaxed Rb₂TeI₆: space group Fm-3m, 9 atoms in the primitive cell, 45.08 Å³ per atom, 4.34 g/cm³", "Neighbours: Rb has 12 I at 4.15 Å [RbI₁₂ cuboctahedron]. Te has 6 I at 2.94 Å [TeI₆ octahedron]. I has 1 Te at 2.94 Å and 4 Rb at 4.15 Å.", "Formation energy: −0.894 eV per atom, from bcc Rb (space group Im-3m), trigonal Te (space group P3_121) and solid I₂ (space group Cmce).", "Magnetism: no moments.", "r²SCAN had relaxed the crystal to 45.36 Å³ per atom.", "Band gap (r²SCANh): 1.94 eV, indirect, from a point near k = (1, 0.05, 0.05) to L. The least direct gap is 2.26 eV, at L. Spin–orbit coupling, which is left out, may narrow this gap. In our tests on 207 iodides, pooled over methods from PBE and r²SCAN to hybrids and G₀W₀, it took 0.2 eV off the gap in the median, and up to 0.5. On this structure r²SCAN's gap is 1.56 eV, from Γ to L, and its least direct gap is 1.88 eV. Here k is in the reciprocal axes of the conventional cell."]}, "run_times": {"this_calculation": ["r²SCAN single point, 3 runs (9 atoms): from 5 s (16 k-points) to 8 s (3×3×3 k-mesh, spin-polarised) on 4 vCPUs (AMD EPYC), summing to 20 s.", "r²SCAN relaxation, 2 runs (9 atoms): 10 s (3×3×3 k-mesh, 5 steps) and 10 s (5×5×5 k-mesh, 2 steps) on 4 vCPUs (AMD EPYC).", "r²SCANh relaxation (9 atoms, 16 k-points, 4 steps): 57 s on 16 vCPUs (AMD EPYC).", "r²SCAN single point with band energies, 3 runs (9 atoms, 3×3×3 k-mesh): from 9 s (bands at 22 k-points) to 14 s (bands at 11 k-points) on 4 vCPUs, summing to 33 s.", "r²SCANh single point with band energies (9 atoms, 3×3×3 k-mesh, bands at 3 k-points): 26 s on 16 vCPUs (AMD EPYC).", "Together these used 27 vCPU-minutes."]}}